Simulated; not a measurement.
{"formula": "CrP2O6", "space_group": "C2/c", "property": "band gap and magnetic moments under pressure", "method": {"name": "r²SCAN+U (U = 1 eV on Cr), from cells of slightly less and more volume with the shape and atoms relaxed, at 0 K", "program": "dft", "known_error": "In our tests of r²SCAN on nine mostly stiff crystals without moments, the gap's dE/d ln V was on average 1.0 eV from the measured one and its dE/dP 7 meV per GPa, though a soft crystal's error per GPa can be many times that, and those tests say nothing of a magnet's slopes."}, "notes": ["The remaining notes are on the crystal's structure and ground state.", "In our tests on oxides, the gap in r²SCAN with a U missed measured ones by 0.5 eV on average, and was about as often too wide as too narrow.", "r²SCAN+U can choose the wrong magnetic order, or give one to a crystal that really has none."], "caution": "Some of these results are doubtful; see the notes after them.", "values": {"gap_slope_with_pressure_meV_per_GPa": -13.4, "gap_slope_with_log_volume_eV": 0.99, "least_direct_gap_slope_with_log_volume_eV": 1.0, "log_moment_slope_with_log_volume": 0.07, "hydrostatic_bulk_modulus_GPa": 73.6}, "structure": {"cell": {"a": 10.193, "b": 9.018, "c": 4.966, "beta": 109.51}, "sites": [["Cr", "4e", 0, 0.1118, 0.25], ["P", "8f", 0.2154, 0.4083, 0.2352], ["O", "8f", 0.1277, 0.0796, 0.658], ["O", "8f", 0.1509, 0.2598, 0.1846], ["O", "8f", 0.1558, 0.4958, 0.4508]], "relaxed_in": "r²SCAN+U (U = 1 eV on Cr)", "starting_structure": "a calculated one from the Materials Project"}, "ground_state": {"method": "r²SCAN+U", "program": "dft", "energy_above_hull_meV_per_atom": 79, "band_gap_eV": 1.51, "magnetic_order": "antiferromagnetic"}, "notes_on_the_results": {"notes": ["With 2% less and more volume (steps of 0.02 in ln V), and the shape and atoms relaxed, in the same magnetic order, the pressure changes by +1.55 and −1.39 GPa, which is a bulk modulus of 73.6 GPa. Each 1% of volume changes a by 0.24%, b by 0.49% and c by 0.18%, and the angles too.", "The r²SCAN+U gap changes by −18 meV when squeezed and by +21 meV when stretched, so dE/d ln V is 0.99 eV and dE/dP is −13.4 meV per GPa.", "The least direct gap changes by −18 meV when squeezed and by +22 meV when stretched, so its dE/d ln V is 1.00 eV and its dE/dP is −13.6 meV per GPa.", "The integral of the spin density's size, which is 0.44 μB per atom, changes by −0.15% when squeezed and by +0.14% when stretched, so d ln m/d ln V is 0.07.", "In this method a strain lowers the structure's energy, so it is mechanically unstable, and these results are for it with its symmetry kept.", "A slope of under 1 eV in the volume is within the method's error, so even its sign is unsure.", "The remaining notes are on the crystal's structure and ground state.", "Another structure of this formula, one from the Materials Project in space group C2/c too but with its atoms arranged differently, lies 28 meV per atom below the crystal."]}, "run_times": {"this_property": ["r²SCAN+U relaxation in a fixed cell, 7 runs (18 atoms, 196 k-points, spin-polarised): from 41 s (2 steps) to 1.8 min (7 steps) on 16 vCPUs (AMD EPYC), summing to 8.2 min.", "r²SCAN+U single point with band energies, 3 runs (18 atoms, 196 k-points, bands at 59 k-points, spin-polarised): 26 to 29 s each on 16 vCPUs (AMD EPYC), summing to 83 s.", "Together these used 2.6 vCPU-hours."]}}